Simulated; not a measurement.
{"formula": "SnS", "space_group": "Cmcm", "property": "Seebeck coefficient against doping and temperature", "of": {"carriers": "holes"}, "method": {"name": "Boltzmann equation at a constant relaxation time, on r²SCAN's bands with spin–orbit coupling and without rVV10", "program": "The DFT code and BoltzTraP2 26.3.1", "known_error": "In our tests on 18 doped crystals with gaps under 1 eV in r²SCAN, it missed 76 measured coefficients by 24 μV/K in the median, and nine in ten by under 100."}, "notes": ["BoltzTraP2 interpolated the bands from 577 k-points that symmetry leaves distinct, and misses further points near the edges by about 1 meV.", "The undoped values hang on the gap, and the coefficient above all on the assumption that electrons and holes have the same relaxation time. At 300 K they hold only for a perfect crystal, since a real one's defects can outnumber so few carriers.", "Each mass is that of one parabolic band with as many holes and the same conductivity or Seebeck coefficient. Those are of the holes alone, and count the undoped crystal's own among them.", "The values without an axis are for grains of all orientations side by side.", "While one sign of carrier conducts, the coefficient depends on how the relaxation time changes with energy, and not on its length. The second set of values has scattering in proportion to the density of states, which in doped crystals missed measurements by more, nearly always falling short, and sometimes had the wrong sign.", "Doping only moves the Fermi level in the static crystal's bands, which is crude at 10²¹ per cm³. Phonon drag and polarons are left out, and whether the crystal can be so doped or so heated isn't calculated.", "The remaining notes are on the crystal's structure and ground state.", "A real form can lie above another if it is made at high pressure or temperature. DFT can also misrank two forms, as r²SCAN puts rutile above anatase, and hcp Co above bcc."], "caution": "Some of these results are doubtful; see the notes after them.", "structure": {"cell": {"a": 4.062, "b": 11.565, "c": 4.063}, "sites": [["Sn", "4c", 0, 0.1251, 0.25], ["S", "4c", 0, 0.3476, 0.25]], "relaxed_in": "r²SCAN+rVV10", "starting_structure": "a calculated one from the Materials Project"}, "values": {"net_doping_per_cm3": [1e+18, 1e+19, 1e+20, 1e+21], "seebeck_coefficient_microvolt_per_K": {"300 K": [333, 156, 66, null], "600 K": [276, 258, 122, null], "900 K": [97, 254, 170, 67]}, "seebeck_coefficient_with_scattering_by_density_of_states_microvolt_per_K": {"300 K": [270, 98, 4, null], "600 K": [224, 171, 37, null], "900 K": [47, 159, 73, -8]}, "seebeck_coefficient_by_axis_microvolt_per_K": {"a": {"300 K": [332, 155, 65, null], "600 K": [357, 259, 124, null], "900 K": [235, 296, 177, 84]}, "b": {"300 K": [327, 151, 68, null], "600 K": [-246, 221, 122, null], "900 K": [-309, -120, 162, 83]}, "c": {"300 K": [334, 157, 66, null], "600 K": [396, 261, 122, null], "900 K": [325, 311, 168, 59]}}, "conductivity_over_relaxation_time_1e18_per_ohm_m_s": {"300 K": [0.22, 2.1, 16, null], "600 K": [0.3, 1.8, 15, null], "900 K": [1.1, 1.9, 13, 77]}, "conductivity_over_relaxation_time_by_axis_1e18_per_ohm_m_s": {"a": {"300 K": [0.16, 1.5, 11, null], "600 K": [0.2, 1.3, 10, null], "900 K": [0.64, 1.3, 9.6, 65]}, "b": {"300 K": [0.044, 0.4, 2.8, null], "600 K": [0.16, 0.35, 2.7, null], "900 K": [1.1, 0.71, 2.4, 15]}, "c": {"300 K": [0.46, 4.4, 33, null], "600 K": [0.55, 3.8, 31, null], "900 K": [1.6, 3.7, 28, 150]}}, "undoped_seebeck_coefficient_microvolt_per_K": {"300 K": 190, "600 K": 99, "900 K": 59}, "undoped_seebeck_coefficient_with_scattering_by_density_of_states_microvolt_per_K": {"300 K": 275, "600 K": 96, "900 K": 20}, "undoped_seebeck_coefficient_by_axis_microvolt_per_K": {"a": {"300 K": 453, "600 K": 277, "900 K": 210}, "b": {"300 K": -561, "600 K": -379, "900 K": -317}, "c": {"300 K": 596, "600 K": 388, "900 K": 317}}, "undoped_conductivity_over_relaxation_time_1e18_per_ohm_m_s": {"300 K": 0.0041, "600 K": 0.22, "900 K": 1.1}, "undoped_conductivity_over_relaxation_time_by_axis_1e18_per_ohm_m_s": {"a": {"300 K": 0.0023, "600 K": 0.12, "900 K": 0.6}, "b": {"300 K": 0.004, "600 K": 0.24, "900 K": 1.3}, "c": {"300 K": 0.0059, "600 K": 0.31, "900 K": 1.5}}, "undoped_carriers_of_each_sign_per_cm3": {"300 K": 1.2e+16, "600 K": 7.2e+17, "900 K": 4e+18}, "fermi_level_below_the_valence_band_top_eV": {"300 K": [-0.03, 0.05, 0.2, null], "600 K": [-0.12, 0.0, 0.18, null], "900 K": [-0.15, -0.07, 0.14, 0.5]}, "conductivity_mass_in_electron_masses": {"300 K": [0.13, 0.13, 0.18, null], "600 K": [0.15, 0.16, 0.19, null], "900 K": [0.18, 0.18, 0.21, 0.36]}, "seebeck_mass_in_electron_masses": {"300 K": [0.29, 0.3, 0.49, null], "600 K": [0.36, 0.37, 0.5, null], "900 K": [0.44, 0.45, 0.53, 0.77]}, "highest_power_factor_over_relaxation_time_1e10_W_per_m_K2_s": {"300 K": 7.2, "600 K": 22, "900 K": 41}, "doping_at_that_power_factor_per_cm3": {"300 K": 1e+20, "600 K": 2e+20, "900 K": 2e+20}, "seebeck_coefficient_at_that_power_factor_microvolt_per_K": {"300 K": 62, "600 K": 104, "900 K": 124}, "with_a_coefficient_of_at_least_100_microvolt_per_K": {"highest_power_factor_over_relaxation_time_1e10_W_per_m_K2_s": {"300 K": 5.5}, "doping_at_that_power_factor_per_cm3": {"300 K": 3e+19}, "seebeck_coefficient_at_that_power_factor_microvolt_per_K": {"300 K": 100}}, "gap_of_these_bands_eV": 0.31}, "ground_state": {"method": "r²SCAN+rVV10", "program": "dft", "energy_above_hull_meV_per_atom": 23, "magnetic_order": "none"}, "notes_on_the_results": {"notes": ["The undoped crystal's own electrons and holes change the coefficient by 10 μV/K or more up to 10¹⁸ per cm³ at 600 K and up to 10¹⁹ at 900 K, and the second set's often at heavier doping and lower temperature too. Those values hang on the gap, and on giving electrons and holes the same relaxation time. r²SCAN usually makes a gap too narrow. HSE06 gives these bands a gap of 0.55 eV.", "The bands have a gap of 0.31 eV, against a gap of 0.33 eV without spin–orbit coupling.", "Within 0.3 eV of their top, the valence bands have maxima at a point near k = (0.42, 1, 0) (2 valleys) and at a point near k = (0, 1, 0.31) (2 valleys, 0.18 eV lower). Here k is in the reciprocal axes of the conventional cell. Valleys with a barrier of under 15 meV between them count as one.", "A null Seebeck coefficient at one doping is where the Fermi level would lie over 0.5 eV beyond the gap, which wasn't calculated.", "The highest power factor is sought among the dopings of 10¹⁷ to 10²¹ per cm³ that give the coefficient the carriers' own sign, and leave the Fermi level within 0.5 eV of the gap. At 300 K its coefficient is under 100 μV/K in size, so the carriers' own conduction of heat would leave a poor thermoelectric.", "The remaining notes are on the crystal's structure and ground state.", "The crystal lies 23 meV per atom above another structure of this formula, a measured one (COD 8104281) in space group Pnma.", "In r²SCAN+rVV10, a gap as narrow as this crystal's is often half the real one, or less."]}, "run_times": {"this_property": ["r²SCAN single point, 2 runs (4 atoms): 3 s (120 k-points) and 7 s (400 k-points) on 4 vCPUs (AMD EPYC).", "r²SCAN single point with band energies, 4 runs (4 atoms, 240 k-points): from 5 s (bands at 10 k-points) to 8 s (bands at 239 k-points) on 4 vCPUs (AMD EPYC), summing to 25 s.", "r²SCAN+SOC single point with band energies, 4 runs (4 atoms, 200 k-points): from 6 s (bands at 84 k-points) to 10 s (bands at 225 k-points) on 16 vCPUs, summing to 31 s.", "BoltzTraP2, band interpolation and Boltzmann transport (4 atoms, 4 bands, 577 irreducible k-points): 24 s on 4 vCPUs (AMD EPYC).", "BoltzTraP2, band interpolation and search for valleys (4 atoms, 4 bands, 577 irreducible k-points): 20 s on 4 vCPUs (AMD EPYC).", "Together these used 14 vCPU-minutes."]}}